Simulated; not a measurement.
{"formula": "Mg3ZrIn4", "space_group": "I4/mmm", "property": "plasma frequency and Fermi velocity", "method": {"name": "r²SCAN", "program": "The DFT code and BoltzTraP2 26.3.1", "known_error": "In our tests on 28 metals, its plasma frequencies missed the measured ones by 13% in the median and were mostly too high, most of all in the magnets Fe and FeSn, at 1.7 and 2.6 times the measured."}, "notes": ["BoltzTraP2 interpolated the bands from 712 irreducible k-points. The sums over the Fermi surface are at 300 K, without spin–orbit coupling. The plasma frequency is Drude's, unscreened. All electrons are taken to have one mean free path λ, which isn't calculated. Correlations that make electrons heavier are left out."], "structure": {"cell": {"a": 4.46, "c": 17.71}, "sites": [["Mg", "2a", 0, 0, 0], ["Mg", "4e", 0, 0, 0.2522], ["Zr", "2b", 0, 0, 0.5], ["In", "8g", 0, 0.5, 0.1243]], "relaxed_in": "r²SCAN", "starting_structure": "a calculated one from the Alexandria database"}, "values": {"plasma_frequency_eV": 4.65, "rms_fermi_velocity_1e5_m_per_s": 6.78, "resistivity_times_mean_free_path_1e-16_ohm_m2": 16.9, "lowest_plasma_frequency_eV": 4.55, "highest_plasma_frequency_eV": 4.85, "resistivity_times_mean_free_path_along_best_axis_1e-16_ohm_m2": 14.6, "resistivity_times_mean_free_path_along_worst_axis_1e-16_ohm_m2": 18.3}, "ground_state": {"method": "r²SCAN", "program": "dft", "energy_above_hull_meV_per_atom": 64, "magnetic_order": "none"}, "notes_on_the_results": {"notes": ["The plasma frequency is 4.55 eV in the ab plane and 4.85 along c, with a root mean square of 4.65. On their own k-mesh, these sums have 0.40 states per eV and atom at the Fermi level.", "The resistivity times λ is 18.3 × 10⁻¹⁶ Ω m² in the ab plane and 14.6 along c, with a harmonic mean of 16.9."]}, "run_times": {"this_property": ["r²SCAN single point with band energies, 2 runs (8 atoms, 243 k-points): 13 s (bands at 60 k-points) and 13 s (bands at 108 k-points) on 4 vCPUs (AMD EPYC).", "r²SCAN single point with band energies, 5 runs (8 atoms, 243 k-points): from 9 s (bands at 264 k-points) to 13 s (bands at 712 k-points) on 16 vCPUs (AMD EPYC), summing to 55 s.", "BoltzTraP2, band interpolation and Boltzmann transport, 4 runs (8 atoms): from 7 s (5 bands, 60 irreducible k-points) to 8 s (6 bands, 712 irreducible k-points) on 4 vCPUs (AMD EPYC), summing to 30 s.", "Together these used 18 vCPU-minutes."]}}